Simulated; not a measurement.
{"formula": "Rb3ScCl6", "space_group": "Fm-3m", "property": "band gap", "method": {"name": "HSE06, without phonons or spin–orbit coupling, but for the values that name the coupling", "program": "dft", "known_error": "In our tests on ten ionic halides to which it gave 4 to 6 eV, HSE06 was 1.1 to 2.6 eV narrower than the measured band gap."}, "notes": ["The remaining notes are on the crystal's structure and ground state.", "A real form can lie above another if it is made at high pressure or temperature. DFT can also misrank two forms, as r²SCAN puts rutile above anatase, and hcp Co above bcc."], "caution": "The crystal's structure or ground state is in some doubt; see the notes after the results.", "values": {"band_gap_eV": 5.76, "gap_type": "direct", "valence_top_at": "X", "conduction_bottom_at": "X", "least_direct_gap_eV": 5.76, "band_gap_with_spin_orbit_eV": 5.74}, "structure": {"cell": {"a": 10.97}, "sites": [["Rb", "4a", 0, 0, 0], ["Rb", "8c", 0.25, 0.25, 0.25], ["Sc", "4b", 0.5, 0.5, 0.5], ["Cl", "24e", 0.2748, 0, 0]], "relaxed_in": "r²SCAN+rVV10", "starting_structure": "a measured one from the Crystallography Open Database"}, "ground_state": {"method": "r²SCAN+rVV10", "program": "dft", "energy_above_hull_meV_per_atom": 77, "band_gap_eV": 4.61, "magnetic_order": "none"}, "notes_on_the_results": {"notes": ["The valence bands are as high at Γ, to within 0.01 eV.", "The gap with spin–orbit coupling is HSE06's, less the 0.02 eV that the coupling takes from the gap in r²SCAN on this structure.", "The remaining notes are on the crystal's structure and ground state.", "Its volume ends 8% larger than in the measured structure from which it began, which is beyond the usual error.", "The crystal lies 77 meV per atom above another structure of this formula, one built by analogy with a form of K₃ScCl₆, in space group P2_1/c."]}, "run_times": {"this_property": ["HSE06 single point with band energies (10 atoms, 16 k-points, bands at 2 k-points): 13 s on 16 vCPUs (AMD EPYC).", "r²SCAN single point, 2 runs (10 atoms): 6 s (5×5×5 k-mesh) and 8 s (3×3×3 k-mesh) on 4 vCPUs (AMD EPYC).", "r²SCAN single point with band energies, 2 runs (10 atoms, 3×3×3 k-mesh): 6 s (bands at 21 k-points) and 7 s (bands at 11 k-points) on 4 vCPUs (AMD EPYC).", "r²SCAN+SOC single point with band energies (10 atoms, 3×3×3 k-mesh, with a search for the band edges over many further k-points): 15 s on 16 vCPUs (AMD EPYC).", "Together these used 9.3 vCPU-minutes.", "Of these, the runs added for a study of the band edges with spin–orbit coupling (methods run: r²SCAN, r²SCAN+SOC) used 5.8 vCPU-minutes.", "A calculation may also rest on runs that weren't added for it."]}}